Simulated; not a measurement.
{"formula": "Ba2PdSbO6", "space_group": "Fm-3m", "property": "relaxed structure and formation energy", "method": {"name": "r²SCAN", "program": "dft", "known_error": "On oxides and halides in our tests, it missed measured formation enthalpies by 0.07 eV per atom and volumes by 1% on average. Its competing phases and elements may have used any of our builds. Put on one zero, their energies agreed within 0.13 meV per atom in nine of ten, but about one magnetic run in fifty ended in another state."}, "notes": ["A learned potential took the relaxation's first steps, and DFT finished it. No distortion of lower symmetry was looked for, except any that an order of spins or orbitals brings, so the crystal may be unstable against one.", "The values with spin–orbit coupling rest on a further run, with no atom moved. All the others leave it out.", "The hull is built from a list of measured and predicted phases of these elements, in the same method. Most of those were relaxed by a learned potential and then loosely by DFT, which in a few left the potential's cell as it was.", "In our tests the cohesive energies of 22 transition metals missed by 0.4 eV per atom on average, and a compound carries its elements' errors in proportion.", "The states at the Fermi level are averaged over about 0.1 eV.", "The formation energy is relative to bcc Ba, fcc Pd (ferromagnetic in r²SCAN, unlike the real metal; the moments lower that metal by about 10 meV per Pd atom), rhombohedral Sb and O₂ molecules.", "Our list of phases has no other structure of this formula, so none was compared."], "structure": {"cell": {"a": 8.196}, "sites": [["Ba", "8c", 0.25, 0.25, 0.25], ["Pd", "4a", 0, 0, 0], ["Sb", "4b", 0.5, 0.5, 0.5], ["O", "24e", 0.2553, 0, 0]], "relaxed_in": "r²SCAN", "before_relaxation": {"source": "a calculated one from the Alexandria database", "space_group": "Fm-3m", "cell": {"a": 8.304}, "sites": [["Ba", "8c", 0.25, 0.25, 0.25], ["Pd", "4a", 0, 0, 0], ["Sb", "4b", 0.5, 0.5, 0.5], ["O", "24e", 0.2553, 0, 0]]}}, "values": {"formation_energy_eV_per_atom": -1.992, "energy_above_hull_meV_per_atom": 38, "cohesive_energy_eV_per_atom": 4.77, "band_gap_eV": 0.0, "states_at_fermi_level_per_eV_per_atom": 0.13, "unenhanced_sommerfeld_coefficient_mJ_per_K2_per_mol_of_atoms": 0.3, "density_g_per_cm3": 7.22, "volume_Å3_per_atom": 13.77, "magnetic_order": "none", "formation_energy_with_spin_orbit_eV_per_atom": -1.99, "band_gap_with_spin_orbit_eV": 0.0, "states_at_fermi_level_with_spin_orbit_per_eV_per_atom": 0.13, "dimensions_of_bonding": 3, "is_polar": false, "nearest_neighbours_Å": {"Sb–O": 2.01, "Pd–O": 2.09, "Ba–O": 2.9}, "neighbours": {"Ba": "12 O at 2.90 Å [BaO₁₂ cuboctahedron]", "Pd": "6 O at 2.09 Å [PdO₆ octahedron]", "Sb": "6 O at 2.01 Å [SbO₆ octahedron]", "O": "1 Sb at 2.01 Å, 1 Pd at 2.09 Å (Sb–O–Pd 180°) and 4 Ba at 2.90 Å"}, "shortest_distances_of_other_pairs_Å": {"Ba–Pd": 3.55, "Ba–Sb": 3.55}, "lowest_mixture_of_other_formulas": [{"formula": "Ba4Pd3O9", "space_group": "P1", "share_of_atoms": 0.4, "formation_energy_eV_per_atom": -1.891, "structure_is_by_analogy": true}, {"formula": "BaSb2O6", "space_group": "P-31m", "share_of_atoms": 0.3, "formation_energy_eV_per_atom": -2.075, "structure_is_from": "the Materials Project"}, {"formula": "Ba4Sb2O9", "space_group": "P6_3/m", "share_of_atoms": 0.25, "formation_energy_eV_per_atom": -2.485, "structure_is_by_analogy": true}, {"formula": "PdO", "space_group": "P4_2/mmc", "share_of_atoms": 0.05, "formation_energy_eV_per_atom": -0.586, "structure_is_from": "the Materials Project"}], "energy_above_that_mixture_meV_per_atom": 38}, "notes_on_the_results": {"notes": ["Through its 12 O, Ba shares faces with 6 Ba, 4 Pd and 4 Sb, and corners with 12 Ba. Through its 6 O, Pd shares faces with 8 Ba, and corners with 6 Sb. Through its 6 O, Sb shares faces with 8 Ba, and corners with 6 Pd.", "No lower state came from starting with parallel or opposed spins."]}, "run_times": {"relaxation_and_ground_state": ["The learned potential PET-MAD, first guess at the structure, which DFT may not use (10 atoms): 6 s on 4 vCPUs (AMD EPYC).", "r²SCAN single point, 8 runs: from 6 s (10 atoms, 6×6×6 k-mesh, light settings) to 23 s (20 atoms, 108 k-points, spin-polarised, light settings) on 4 vCPUs (AMD EPYC), summing to 98 s.", "r²SCAN relaxation (10 atoms, 7×7×7 k-mesh, 4 steps): 13 s on 4 vCPUs (AMD EPYC).", "r²SCAN single point with band energies (10 atoms, 7×7×7 k-mesh, bands at 72 k-points): 32 s on 4 vCPUs (Intel Xeon).", "r²SCAN single point with density of states (10 atoms, 5×5×5 k-mesh, 10×10×10 k-mesh for the density of states): 10 s on 4 vCPUs (Intel Xeon).", "r²SCAN+SOC single point with density of states (10 atoms, 5×5×5 k-mesh, 10×10×10 k-mesh for the density of states): 23 s on 16 vCPUs (Intel Xeon).", "Together these used 17 vCPU-minutes."]}}